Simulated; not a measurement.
{"formula": "IrSbXeF12", "space_group": "Cc", "property": "orbital make-up of the electronic states", "method": {"name": "r²SCAN+rVV10, with Löwdin's projections of the states", "program": "our DFT code", "known_error": "In our tests on 61 crystals, our DFT code and VASP agreed within 0.05 eV on a centre and 1 point on a share nine times in ten, but another choice of orbitals often changes a share by 10 to 60% of itself, and typically moves a centre by 0.1 eV, or by 0.3 for an early metal's d and 0.7 for a metal's p."}, "notes": ["Our DFT code projects the states on free atoms' orbitals, made orthogonal by Löwdin's method, and our own script averages over energy, so counts and shares are approximate.", "A shell's centre is the mean energy of the middle 80% of its filled states, over all its element's atoms, and its marks are the means around their 10% and 90% points. Its count includes its share of the bonds, so a formally empty shell has one too.", "What a shell has below the lowest energy that is counted, as in the 2s bands of N, O and F, is left out, so its count can be short.", "Energies are from the valence-band top, and states are counted down to −12 eV, or −17 for Sb 5s. A shell may have gaps between its marks, so its centre is a mean and needn't be a level. Weight in a distant band can pull a mark far out, and the centre too.", "The shares of the highest filled and the lowest empty state are means over any states that are degenerate with them. Those within 0.3 eV can differ, since a flatter band nearby can outweigh that state.", "The rest of the states lies in shells that aren't named, such as most elements' outer s, or in no orbital, as between the atoms. Most metals' empty p shells aren't projected on, so their neighbours' counts and shares take in part of that weight.", "These states are calculated without spin–orbit coupling, which would split Ir 5d, Sb 5p and Xe 5p, and could mix or swap the make-up of the band edges.", "The remaining notes are on the crystal's structure and ground state.", "The ground state's two gaps alone don't show whether spin–orbit coupling has inverted the bands.", "Without a U, the gap in r²SCAN+rVV10 of a compound with moments on an open d shell can be several times too narrow.", "With spin–orbit coupling a gap in r²SCAN+rVV10 is usually too narrow, unless the bands are inverted, so it needn't be nearer the real one than the gap without.", "The magnetic orders were compared without spin–orbit coupling, which is strong on Ir, and can change which is lowest.", "r²SCAN+rVV10 can choose the wrong magnetic order, or give one to a crystal that really has none."], "caution": "The crystal's structure or ground state is in some doubt; see the notes after the results.", "values": {"filled_shells": {"Ir 5d": {"electrons_per_atom": 6.1, "centre_eV": -4.6, "lower_mark_eV": -7.5, "upper_mark_eV": -0.3}, "Sb 5s": {"electrons_per_atom": 0.6, "centre_eV": -8.77, "lower_mark_eV": -9.0, "upper_mark_eV": -7.1}, "Sb 5p": {"electrons_per_atom": 0.8, "centre_eV": -5.37, "lower_mark_eV": -6.8, "upper_mark_eV": -3.7}, "Xe 5p": {"electrons_per_atom": 4.6, "centre_eV": -3.03, "lower_mark_eV": -6.6, "upper_mark_eV": -1.5}, "F 2p": {"electrons_per_atom": 5.5, "centre_eV": -3.82, "lower_mark_eV": -6.5, "upper_mark_eV": -2.2}}, "shares_within_0.3_eV_of_the_valence_band_top_percent": {"Ir 5d": 55, "F 2p": 42, "Xe 5p": 1, "the rest": 1}, "shares_within_0.3_eV_of_the_conduction_band_bottom_percent": {"Ir 5d": 60, "F 2p": 39, "the rest": 1}, "shares_of_the_highest_filled_state_percent": {"Ir 5d": 54, "F 2p": 43, "Xe 5p": 1, "the rest": 1}, "shares_of_the_lowest_empty_state_percent": {"Ir 5d": 60, "F 2p": 39, "the rest": 1}}, "structure": {"cell": {"a": 5.693, "b": 20.453, "c": 7.958, "beta": 89.72}, "sites": [["Ir", "4a", 0, 0.2504, 0], ["Sb", "4a", 0.2447, 0.416, 0.4169], ["Xe", "4a", 0.2448, 0.0848, 0.4175], ["F", "4a", 0.0132, 0.3908, 0.2635], ["F", "4a", 0.0139, 0.4247, 0.584], ["F", "4a", 0.2193, 0.3177, 0.0054], ["F", "4a", 0.2383, 0.1885, 0.9838], ["F", "4a", 0.2394, 0.4948, 0.8615], ["F", "4a", 0.2409, -0.0008, 0.3183], ["F", "4a", 0.2403, 0.1859, 0.5223], ["F", "4a", 0.2524, 0.3193, 0.4897], ["F", "4a", 0.4717, 0.392, 0.2572], ["F", "4a", 0.4788, 0.428, 0.5791], ["F", "4a", 0.4769, 0.2412, 0.2705], ["F", "4a", 0.4941, 0.2587, 0.7299]], "relaxed_in": "r²SCAN+rVV10", "starting_structure": "a calculated one from the Materials Project"}, "ground_state": {"method": "r²SCAN+rVV10", "program": "our DFT code", "energy_above_hull_meV_per_atom": 39, "magnetic_order": "antiferromagnetic"}, "notes_on_the_results": {"notes": ["The remaining notes are on the crystal's structure and ground state.", "The crystal's relaxation moved far from the starting structure."]}, "run_times": {"this_property": ["Our DFT code, r²SCAN+rVV10 single point with density of states (30 atoms, 144 k-points, 700-point k-mesh for the density of states, spin-polarised): 8.9 min on 16 vCPUs (AMD EPYC)."]}}